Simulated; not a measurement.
{"material": "amorphous Ge₄₀As₂₅S₃₅", "family": "infrared chalcogenide glasses", "design": {"base": "Ge", "second": "S", "second_percent": 35, "third": "As", "third_percent": 25, "fourth": null, "fourth_percent": 0}, "nominal_atomic_percent": {"As": 25.0, "Ge": 40.0, "S": 35.0}, "method": "One cell of this glass, which learned potentials quenched from the melt and DFT then relaxed. One cell's values scatter about the glass's. The melts were cooled under a load, which was chosen to bring six trial glasses near their measured densities. So fast a quench leaves more disorder than a real glass has, and the composition may really crystallise or unmix. VASP then calculated the cells in r²SCAN+rVV10 at one k-point, without spin. A cell counts as relaxed if no force is over 0.15 eV/Å. A learned potential proposes how the ions follow a strain or a field, and directions in which it slides are pinned. That can leave one cell's modulus a fifth too high. The moduli are Voigt's averages, an upper bound. Neighbours are counted within 0.4 Å of the sum of their covalent radii but not across four-membered rings, and their means are over the atoms. The mean bond length averages each kind of bond's median. The formation energy is from the elements' crystals and molecules, whose runs had their own cutoff and k-meshes, with no correction. The electrons' responses are plain r²SCAN's. The spectrum is of independent electrons on a finer mesh, with the empty bands raised by HSE06's shift. Tauc's line is fitted where α is 100,000 to 400,000 per cm. The index is at 1550 nm, from that spectrum alone. The index leaves out the defects' absorption, below the Tauc gap or under 0.25 eV in r²SCAN. A nearly gapless cell's index can be a fifth from the others'.", "check_against_measurements": {"summary": "Against measurements on chalcogenide films and glasses, this method's mean error, and its root-mean-square error in a change, were: density 3% low and 4% (32 cases, and 1 with no value); Young's modulus 14% low and 20% (32 cases); index 7% high and 11% (18 cases); dielectric constant κ 4% high and 24% (8 cases, and 2 with no value); Tauc gap 22% low and 29% (27 cases). Over amorphous materials of all sorts, they were 1% high and 2% for 50 bond lengths, and 1% high and 13% for 53 coordination numbers. Between like materials the Tauc gap did no better than predicting no change. There were too few cases to judge dielectric constant κ. No formation energy or thermal conductivity was compared.", "properties": {"density": {"bar": "met", "least_change_taken_as_resolved": "10%"}, "Young's modulus": {"bar": "missed, with an error in a change of 20%, against a bar of 13% and 44% for predicting no change", "least_change_taken_as_resolved": "22%"}, "refractive index": {"bar": "missed, with an error in a change of 11%, against a bar of 3.5% and 22% for predicting no change", "least_change_taken_as_resolved": "13%"}, "mean bond length": {"bar": "missed, with an error in a change of 2.7% among films, against a bar of 2% and 22% for predicting no change", "least_change_taken_as_resolved": "4%"}, "mean coordination number": {"bar": "missed, with an error in a change of 13% (15% among films), against a bar of 10% and 69% for predicting no change", "least_change_taken_as_resolved": "17%"}}, "failed": {"Tauc gap, between like materials": "an error in a change of 29%, against a bar of 9% and 24% for predicting no change"}}, "atoms_in_the_cell": {"As": 24, "Ge": 39, "S": 34}, "density_g_per_cm3": 4.025, "youngs_modulus_gpa": 36.728, "mean_coordination": 3.052, "mean_bond_length_angstrom": 2.385, "formation_energy_ev_per_atom": -0.085, "bulk_modulus_gpa": 24.412, "shear_modulus_gpa": 14.7, "failures": [], "structure_from_the_learned_potential": {"cubic_cell_side_angstrom": 13.286, "positions_angstrom": {"As": [[3.96, 6.824, 8.875], [6.241, 6.812, 5.019], [1.635, 1.269, 0.372], [1.648, 4.101, 11.509], [6.859, 5.667, 2.865], [4.943, 7.665, 10.939], [2.725, 12.187, 2.539], [7.944, 6.327, 8.64], [13.155, 10.023, 12.324], [3.417, 5.831, 2.12], [2.303, 10.522, 9.838], [0.288, 11.596, 8.949], [0.966, 8.588, 10.62], [10.696, 6.621, 0.979], [5.02, 3.996, 2.708], [5.425, 7.1, 1.324], [5.56, 3.559, 6.68], [7.941, 8.459, 10.07], [7.424, 0.743, 11.76], [3.285, 2.443, 12.309], [7.082, 1.797, 7.559], [1.897, 12.121, 11.707], [5.29, 5.671, 12.569], [5.875, 1.124, 0.365]], "Ge": [[9.629, 11.512, 3.693], [1.965, 8.234, 5.429], [10.371, 8.836, 9.644], [12.438, 3.683, 1.028], [9.731, 12.549, 12.958], [12.964, 0.849, 11.953], [4.173, 10.951, 4.198], [5.86, 12.392, 5.341], [9.993, 6.051, 11.873], [8.402, 6.354, 6.141], [9.404, 2.095, 0.85], [7.549, 9.572, 0.835], [5.748, 5.217, 8.499], [0.777, 10.777, 3.256], [7.548, 0.85, 2.32], [13.251, 10.556, 6.798], [6.06, 3.519, 0.513], [11.382, 9.029, 0.48], [7.8, 10.851, 5.274], [9.036, 4.507, 10.024], [5.528, 12.691, 11.006], [7.015, 8.914, 4.057], [3.308, 11.207, 0.245], [10.121, 9.131, 7.197], [0.953, 4.842, 6.338], [2.569, 4.806, 9.324], [11.694, 10.769, 2.332], [0.632, 0.613, 7.707], [5.401, 13.235, 7.666], [3.416, 2.991, 7.789], [2.889, 5.6, 12.991], [11.725, 10.756, 10.451], [3.401, 0.535, 10.762], [10.835, 3.755, 6.635], [2.771, 7.863, 12.077], [11.947, 0.909, 3.246], [7.334, 2.513, 9.943], [11.077, 2.003, 9.336], [3.133, 0.65, 8.364]], "S": [[0.603, 5.421, 8.422], [2.586, 6.093, 5.432], [12.299, 4.782, 5.254], [11.603, 2.858, 12.442], [0.951, 11.844, 5.273], [8.268, 4.035, 0.352], [10.237, 7.509, 5.652], [10.854, 3.022, 2.528], [2.755, 9.084, 0.648], [5.396, 11.109, 12.627], [8.109, 7.32, 11.993], [8.865, 4.205, 5.681], [0.402, 8.401, 7.007], [0.155, 1.899, 9.669], [11.057, 1.608, 6.998], [8.673, 8.528, 2.584], [10.523, 12.597, 10.635], [1.064, 8.546, 3.444], [6.005, 11.605, 9.107], [11.474, 7.145, 10.546], [11.812, 12.701, 1.105], [9.602, 10.089, 12.806], [1.099, 2.929, 1.782], [5.286, 9.597, 2.795], [9.93, 0.383, 4.199], [3.653, 9.577, 5.966], [8.057, 9.962, 7.321], [5.536, 3.851, 10.31], [12.822, 5.877, 0.97], [6.069, 0.97, 4.12], [10.991, 4.458, 8.796], [1.918, 2.878, 6.071], [8.016, 11.866, 2.031], [11.124, 10.924, 6.314]]}}, "structure_relaxed_by_dft": {"cubic_cell_side_angstrom": 13.314, "positions_angstrom": {"As": [[3.999, 6.727, 8.892], [6.217, 6.886, 4.992], [1.532, 1.199, 0.366], [1.6, 4.083, 11.526], [6.853, 5.736, 2.854], [4.942, 7.626, 10.961], [2.716, 12.167, 2.475], [8.022, 6.235, 8.683], [13.137, 10.22, 12.266], [3.357, 5.779, 2.095], [2.31, 10.553, 9.818], [0.298, 11.608, 8.9], [0.882, 8.648, 10.653], [10.967, 7.01, 1.324], [5.062, 4.001, 2.619], [5.352, 7.068, 1.283], [5.565, 3.532, 6.692], [8.011, 8.33, 10.164], [7.494, 0.629, 11.703], [3.236, 2.416, 12.355], [6.998, 1.643, 7.49], [1.933, 12.207, 11.658], [5.356, 5.587, 12.555], [6.0, 1.116, 0.299]], "Ge": [[9.664, 11.691, 3.668], [1.951, 8.189, 5.381], [10.476, 8.632, 9.663], [12.535, 3.827, 1.119], [10.005, 12.774, 12.303], [12.808, 0.808, 12.146], [4.198, 10.918, 4.09], [5.841, 12.348, 5.294], [10.177, 6.005, 12.303], [8.356, 6.325, 6.167], [9.566, 2.161, 0.897], [7.607, 9.803, 0.754], [5.823, 5.133, 8.574], [0.75, 10.806, 3.283], [7.626, 0.987, 2.419], [13.312, 10.551, 6.771], [6.219, 3.517, 0.462], [11.421, 9.339, 0.496], [7.858, 10.858, 5.222], [9.021, 4.48, 10.278], [5.557, 12.657, 10.967], [7.079, 8.936, 3.96], [3.272, 11.196, 0.167], [10.144, 9.037, 7.195], [0.886, 4.834, 6.382], [2.55, 4.76, 9.344], [11.761, 11.087, 2.334], [0.496, 0.682, 7.821], [5.295, 13.146, 7.614], [3.401, 2.965, 7.797], [2.935, 5.548, 12.98], [11.73, 10.687, 10.25], [3.468, 0.568, 10.76], [10.77, 3.734, 6.752], [2.726, 7.834, 12.081], [12.024, 1.182, 3.642], [7.442, 2.435, 9.842], [11.006, 2.039, 9.506], [3.061, 0.619, 8.367]], "S": [[0.589, 5.455, 8.469], [2.551, 6.036, 5.435], [12.246, 4.745, 5.332], [11.66, 2.902, 12.584], [0.967, 11.889, 5.271], [8.364, 4.153, 0.562], [10.185, 7.481, 5.586], [10.907, 3.213, 2.592], [2.753, 9.075, 0.629], [5.363, 11.092, 12.608], [8.182, 7.263, 12.09], [8.808, 4.142, 5.738], [0.496, 8.408, 7.06], [0.066, 1.828, 9.861], [10.97, 1.567, 7.184], [8.693, 8.584, 2.43], [10.263, 12.355, 10.006], [0.919, 8.549, 3.458], [5.921, 11.519, 9.07], [11.595, 7.046, 10.723], [11.992, 13.2, 1.587], [9.633, 10.263, 12.714], [1.135, 2.902, 1.803], [5.335, 9.598, 2.677], [9.89, 0.47, 4.383], [3.644, 9.56, 5.853], [8.111, 10.003, 7.298], [5.568, 3.713, 10.33], [13.033, 6.005, 1.034], [5.972, 0.924, 4.121], [10.93, 4.44, 8.883], [1.833, 2.847, 6.129], [8.14, 12.056, 1.952], [11.17, 10.84, 6.314]]}}, "run_times": ["melt and quench on a learned NEP in LAMMPS, and an anneal on PET-MAD-S 1.6, 6 runs (97 to 103 atoms): 1,334 to 1,493 s each on 4 vCPUs (Intel Xeon).", "r²SCAN+rVV10 relaxation in VASP, 6 runs (97 to 103 atoms): 328 to 1,150 s each on 16 vCPUs (AMD EPYC, Intel Xeon).", "r²SCAN response to a field in VASP, 4 runs (97 to 103 atoms): 1,471 to 3,660 s each on 16 vCPUs (AMD EPYC).", "r²SCAN+rVV10 force constants in VASP, 4 runs (97 to 103 atoms): 341 to 599 s each on 16 vCPUs (AMD EPYC, Intel Xeon).", "r²SCAN+rVV10 elastic constants in VASP, 6 runs (97 to 103 atoms): 655 to 978 s each on 16 vCPUs (AMD EPYC).", "HSE06 levels in VASP, 4 runs (97 to 103 atoms): 102 to 208 s each on 16 vCPUs (AMD EPYC, Intel Xeon).", "r²SCAN optical spectrum in VASP, 4 runs (97 to 103 atoms): 513 to 651 s each on 16 vCPUs (AMD EPYC, Intel Xeon)."]}